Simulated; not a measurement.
{"formula": "TiNi3", "space_group": "P6_3/mmc", "property": "relaxed structure and ground state", "method": {"name": "r²SCAN", "program": "VASP 6.6.1", "in_general": "The crystal is relaxed with density functional theory in VASP, a plane-wave PAW code, using r²SCAN, a meta-GGA functional, with spin. DFT starts from a learned potential's guess (PET-MAD or PET-OMat) where that lies near the starting structure, and from the starting structure too where the guess goes far. A few collinear magnetic orders are tried wherever a moment survives, and the relaxation keeps the starting symmetry unless such an order lowers it. All this is at 0 K, for perfectly ordered crystals, without zero-point energy, spin–orbit coupling, a Hubbard U or long-range dispersion forces. VASP gives the energies, forces and stresses, and our own optimiser moves the atoms and the cell, with the stress corrected for the finite cutoff."}, "structure": {"cell": {"a": 5.051, "c": 8.231}, "sites": [["Ti", "2a", 0, 0, 0], ["Ti", "2c", "1/3", "2/3", 0.25], ["Ni", "6g", 0.5, 0, 0], ["Ni", "6h", 0.8277, 0.6554, 0.25]], "relaxed_in": "r²SCAN", "starting_structure": "a measured one from the Crystallography Open Database", "before_relaxation": {"space_group": "P6_3/mmc", "cell": {"a": 5.096, "c": 8.304}, "sites": [["Ti", "2a", 0, 0, 0], ["Ti", "2c", "1/3", "2/3", 0.25], ["Ni", "6g", 0.5, 0, 0], ["Ni", "6h", 0.8334, 0.6668, 0.25]]}}, "values": {"volume_Å3_per_atom": 11.37, "density_g_per_cm3": 8.18, "formation_energy_eV_per_atom": -0.466, "cohesive_energy_eV_per_atom": 5.11, "band_gap_eV": 0.0, "magnetic_order": "none"}, "measured": ["Measured at an unlisted temperature: a = 5.096 Å and c = 8.304 Å (Zeitschrift für Kristallographie 101, 78, 1939; COD 1010452). Cells that old were often given in kX units, and so may be 0.2% too short. The relaxed volume is 2.6% smaller. In the measured cell, the relaxed fractional coordinates put every atom within 0.05 Å of its measured place."], "notes_on_the_results": {"notes": ["Relaxed TiNi₃: space group P6_3/mmc, 16 atoms in the primitive cell, 11.37 Å³ per atom, 8.18 g/cm³", "Neighbours: Ti1 has 12 Ni (6 at 2.53 and 6 at 2.55 Å) [cuboctahedron]. Ti2 has 12 Ni (6 at 2.52 and 6 at 2.53 Å) [anticuboctahedron]. Ni1 has 8 Ni (4 at 2.51 and 4 at 2.53 Å) and 4 Ti (2 at 2.52 and 2 at 2.53 Å) [cuboctahedron]. Ni2 has 8 Ni (2 at 2.44, 4 at 2.51 and 2 at 2.61 Å) and 4 Ti (2 at 2.53 and 2 at 2.55 Å) [anticuboctahedron]. The shortest Ti–Ti distance is 3.57 Å.", "Formation energy: −0.466 eV per atom, from ω-Ti (space group P6/mmm, lower in r²SCAN than its usual form) and ferromagnetic fcc Ni (space group Fm-3m).", "Cohesive energy: 5.11 eV per atom, from free atoms. The elements' own are Ti 4.67, Ni 4.63. These all leave out spin–orbit coupling, which usually lowers a free atom's energy more than a bound one's, and so would probably lower the crystal's cohesive energy by up to about 0.08 eV per atom.", "Magnetism: no moments. No lower state came from starting with parallel spins.", "Band gap (r²SCAN): none, as the valence and conduction bands overlap, by at least 0.58 eV. The density of states at the Fermi level, averaged over about 0.1 eV, is 0.17 per eV per atom."]}, "run_times": {"this_calculation": ["VASP, r²SCAN single point, 4 runs (16 atoms, light settings): from 7.5 min (48 k-points, spin-polarised) to 27 min (196 k-points, spin-polarised) on 4 vCPUs (AMD EPYC), summing to 64 min.", "VASP, r²SCAN single point (16 atoms, 320 k-points): 9.9 min on 16 vCPUs (Intel Xeon).", "The learned potential PET-OMat, finite-difference Hessian to precondition DFT's relaxation (16 atoms): 10 s on 4 vCPUs (Intel Xeon).", "VASP, r²SCAN relaxation (16 atoms, 144 k-points, 2 steps): 15 min on 16 vCPUs (AMD EPYC).", "VASP, r²SCAN single point with band energies (16 atoms, 320 k-points, bands at 304 k-points): 67 min on 16 vCPUs (Intel Xeon).", "Together these used 29 vCPU-hours."]}}